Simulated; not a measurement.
{"formula": "Sr2Ga3", "space_group": "Fdd2", "property": "relaxed structure and formation energy", "method": {"name": "r²SCAN", "program": "dft", "known_error": "On alloys and other crystals with few anions or none in our tests, it missed measured formation enthalpies by 0.05 eV per atom and volumes by 1.5% on average. Its competing phases and elements may have used any of our builds. Put on one zero, their energies agreed within 0.13 meV per atom in nine of ten, but about one magnetic run in fifty ended in another state."}, "notes": ["A learned potential took the relaxation's first steps, and DFT finished it. No distortion of lower symmetry was looked for, except any that an order of spins or orbitals brings, so the crystal may be unstable against one.", "The hull is built from a list of measured and predicted phases of these elements, in the same method. Most of those were relaxed by a learned potential and then loosely by DFT, which in a few left the potential's cell as it was.", "The states at the Fermi level are averaged over about 0.1 eV.", "A label such as Ga1 counts that element's sites, in the structure's order.", "The formation energy is relative to fcc Sr (ferromagnetic in r²SCAN, unlike the real metal; the moments lower that metal by about 8 meV per Sr atom) and α-Ga."], "structure": {"cell": {"a": 10.48, "b": 15.791, "c": 6.333}, "sites": [["Sr", "16b", 0.081, 0.1984, 0], ["Ga", "8a", 0, 0, 0.2338], ["Ga", "16b", 0.0785, 0.1247, 0.5091]], "relaxed_in": "r²SCAN", "before_relaxation": {"source": "a calculated one from the Alexandria database", "space_group": "Fdd2", "cell": {"a": 10.515, "b": 16.014, "c": 6.358}, "sites": [["Sr", "16b", 0.0798, 0.1987, 0], ["Ga", "8a", 0, 0, 0.2201], ["Ga", "16b", 0.0767, 0.1238, 0.5086]]}}, "values": {"formation_energy_eV_per_atom": -0.464, "energy_above_hull_meV_per_atom": 98, "cohesive_energy_eV_per_atom": 2.89, "band_gap_eV": 0.0, "states_at_fermi_level_per_eV_per_atom": 0.54, "unenhanced_sommerfeld_coefficient_mJ_per_K2_per_mol_of_atoms": 1.27, "density_g_per_cm3": 4.87, "volume_Å3_per_atom": 26.2, "magnetic_order": "none", "dimensions_of_bonding": 3, "is_polar": true, "nearest_neighbours_Å": {"Ga–Ga": 2.68, "Sr–Ga": 3.22}, "neighbours": {"Sr": "10 Ga at 3.22 to 3.81 Å and 5 Sr (2 at 3.84, 1 at 3.90 and 2 at 3.94 Å)", "Ga1": "4 Ga (2 at 2.68 and 2 at 2.76 Å) and 6 Sr (2 at 3.56, 2 at 3.57 and 2 at 3.63 Å)", "Ga2": "4 Ga (1 at 2.68, 1 at 2.76 and 2 at 3.06 Å) and 6 Sr at 3.22 to 3.43 Å"}, "lowest_mixture_of_other_formulas": [{"formula": "SrGa2", "space_group": "P6/mmm", "share_of_atoms": 0.667, "formation_energy_eV_per_atom": -0.602, "structure_is_from": "the Materials Project"}, {"formula": "Sr8Ga7", "space_group": "P2_13", "share_of_atoms": 0.333, "formation_energy_eV_per_atom": -0.481, "structure_is_from": "the Materials Project"}], "energy_above_that_mixture_meV_per_atom": 98}, "notes_on_the_results": {"notes": ["Another structure of this formula, one from Alexandria in space group Cmcm, lies 89 meV per atom below the crystal. That structure has a formation energy of −0.553 eV per atom and 27.9 Å³ per atom, and is listed with 10 atoms in its primitive cell. On its own mesh of k-points, that structure's gap is zero in r²SCAN.", "No lower state came from starting with parallel or opposed spins."]}, "run_times": {"relaxation_and_ground_state": ["The learned potential PET-MAD, first guess at the structure, which DFT may not use (10 atoms): 13 s on 4 vCPUs (Intel Xeon).", "r²SCAN single point, 6 runs (10 atoms): from 23 s (144 k-points, light settings) to 52 s (135 k-points, spin-polarised, light settings) on 4 vCPUs (Intel Xeon), summing to 3.8 min.", "r²SCAN single point, 5 runs (spin-polarised, light settings): from 9 s to 35 s (both of those: 10 atoms, 135 k-points) on 16 vCPUs, summing to 93 s.", "r²SCAN relaxation, 2 runs (10 atoms): 20 s (384 k-points, 4 steps) and 22 s (144 k-points, 6 steps) on 16 vCPUs (Intel Xeon).", "r²SCAN single point with band energies (10 atoms, 192 k-points, bands at 177 k-points): 13 s on 16 vCPUs (AMD EPYC).", "Together these used 55 vCPU-minutes."]}}